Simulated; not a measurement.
{"formula": "Sc4MnRh5", "space_group": "P4/mmm", "property": "magnetocrystalline anisotropy and orbital moments", "method": {"name": "r²SCAN with spin–orbit coupling, in the projected form, by second variation, summed by tetrahedra", "program": "dft", "known_error": "On 20 ferromagnetic metals in our tests, given their measured structures and orders, it had the measured easy direction for 16 and the anisotropy constant within a factor of two for 10, but another order can reverse its sign. r²SCAN has no unique form for spins that can tilt. On 60 random magnets with small cells, in the DFT code but with smearing, older PAW data and coarser k-meshes, the spin–orbit part in its multicollinear form, which we trust less, differed from the projected form's by a median of 21%, and had the other sign for 6. In the projected form, second variation came within 10% of self-consistent runs for 56 of the 58 of those that had both."}, "notes": ["The anisotropy is for 0 K, and includes the dipolar energy. We haven't tested the orbital moments against measurements.", "An element's sites are numbered as they come in the structure.", "The remaining notes are on the crystal's structure and ground state.", "r²SCAN can give a metal moments that are too large, or that the real one lacks, and can choose the wrong order."], "values": {"anisotropy_constant_MJ_per_m3": -0.24, "anisotropy_energy_meV_per_magnetic_atom": -0.24, "easy_plane_at_right_angles_to": "c", "direction_is_clear_of_the_k_point_error": true, "field_that_turns_it_out_of_the_plane_T": 1.8, "spin_magnetisation_T": 0.34, "orbital_moments_μB": {"spins along c": {"Mn": 0.012, "Rh1": 0.0, "Rh2": 0.02}, "spins along a": {"Mn": 0.013, "Rh1": 0.003, "Rh2": 0.017}}}, "structure": {"cell": {"a": 3.189, "c": 15.769}, "sites": [["Sc", "2g", 0, 0, 0.1915], ["Sc", "2g", 0, 0, 0.3972], ["Mn", "1a", 0, 0, 0], ["Rh", "1d", 0.5, 0.5, 0.5], ["Rh", "2h", 0.5, 0.5, 0.0944], ["Rh", "2h", 0.5, 0.5, 0.2964]], "relaxed_in": "r²SCAN", "starting_structure": "a calculated one from the Alexandria database"}, "ground_state": {"method": "r²SCAN", "program": "dft", "energy_above_hull_meV_per_atom": 20, "magnetic_order": "ferromagnetic"}, "notes_on_the_results": {"notes": ["Spin–orbit coupling is added to the collinear state by second variation. In r²SCAN the spin moments within atomic spheres are Sc1 −0.03, Mn 4.08, Rh2 0.36 μB. The magnetic atoms are taken to be those of Mn.", "The spins lie in the plane at right angles to c. Along c they cost 0.239 meV per magnetic atom more, so K = −0.239 MJ/m³, to within about 0.041 from the k-points and how they are summed.", "In meV per magnetic atom, the energy along a less that along c is made of −0.109 from spin–orbit coupling in second variation with smearing, +0.047 from removing the smearing and −0.177 from the dipolar fields between the atoms (without a sample's shape). Half the change in each element's spin–orbit energy is Sc −0.002, Mn −0.020, Rh −0.100. That splits what two elements cause together equally between them, and would add up to the first part if second order were exact.", "Orbital moments are means over a site's atoms, projected on orthogonalised (Löwdin) atomic orbitals, in second variation, and positive where parallel to the atom's spin.", "As a magnet it has no easy axis, and so no magnetic hardness.", "The dipolar part is summed over the spin density of the run without spin–orbit coupling. It leaves out each atom's field on itself, taking an atom to be all the points that lie nearest to it.", "In its projected form, r²SCAN sees the spin density only along the direction that is being tested, so a tilt of the spins away from that direction has no exchange field.", "The finest k-mesh has 2,304 points. The directions' energies are summed on it by tetrahedra, which have no smearing but converge more slowly with the k-mesh. The density, the spin and orbital moments and the elements' shares have a Gaussian smearing of 0.1 eV. The PAW data and the cutoff, of 528 eV, are the defaults of the DFT code."]}, "run_times": {"this_property": ["r²SCAN single point (10 atoms, 288 k-points, spin-polarised): 42 s on 4 vCPUs (Intel Xeon).", "NumPy and SciPy, dipolar sum over the spin density: 9 s on 4 vCPUs (Intel Xeon).", "r²SCAN single point with force-theorem magnetic anisotropy, continued from the converged state (10 atoms, 288 k-points, 2,304-point k-mesh for the non-self-consistent bands, spin-polarised): 6.2 min on 4 vCPUs (Intel Xeon).", "Together these used 28 vCPU-minutes."]}}